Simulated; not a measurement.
{"formula": "SrZn2", "space_group": "P6_3/mmc", "property": "optical response and colour of a metal", "method": {"name": "r²SCAN", "program": "dft", "known_error": "In our tests on 21 metals, its reflectance near 633 nm missed the measured one by 4 percentage points in the median, but by 19 to 28 in copper, TiN and AuAl₂, and in an earlier test by 38 in VN."}, "notes": ["The spectrum is that of independent particles, without local fields or spin–orbit coupling. The free electrons' damping isn't calculated, but taken as 0.1 eV. The transitions between bands are smeared by 0.1 eV, and their lifetimes, which would smooth peaks and dips, are left out.", "A reflectance is a flat surface's at normal incidence, and the colour is that of its mirror reflection in daylight. They and ε are means over polarisations. The film is free-standing and has that mean ε, and the sunlight is AM1.5G. The sphere is far smaller than the wavelength, and a value for a range is a mean over photon energy. The dip is the lowest clear local minimum from 390 to 750 nm, and its place is only rough.", "The lowest plasmon is taken as the first energy at which ε₁ rises through zero with an ε₂ under 2, or under 5 if that zero is sharp. The strongest peak of energy loss can lie far higher. Over 8 eV ε₁ often grazes zero, so the plasmon can be many eV wide, and another zero could have counted. Its energy hasn't been tested against measurement."], "values": {"unscreened_plasma_energy_of_free_electrons_eV": 4.04, "least_unscreened_plasma_energy_over_polarisations_eV": 3.61, "polarisation_of_plasmon_and_onset": "across c", "lowest_plasmon_eV": 10.88, "interband_onset_eV": null, "reflectance_percent": {"450 nm": 59, "550 nm": 66, "633 nm": 65, "650 nm": 64}, "permittivity_at_633_nm": {"ε1": -3.5, "ε2": 21}, "dip_in_reflectance": {"wavelength_nm": 700, "reflectance_percent": 61}, "interband_ε2": {"0.5 eV": 64, "0.75 eV": 48, "1 eV": 37, "1.25 eV": 35, "1.5 eV": 22, "2 eV": 22, "3 eV": 8.1, "5 eV": 4.8}, "plasmonic_quality_−ε1/ε2_at_633_nm": 0.17, "colour_CIELAB": {"L*": 85, "a*": -1, "b*": 5, "C*": 5}, "sunlight_absorbed_by_an_opaque_piece_percent": 34, "daylight_through_a_10_nm_film_percent": 24, "width_of_hyperbolic_range_eV": 0.0, "absorption_of_a_small_sphere_in_water_um2_per_um3": {"400 to 700 nm": 20, "700 to 1350 nm": 4.9}, "mean_interband_ε2_from_800_to_2500_nm": 39}, "structure": {"cell": {"a": 5.877, "c": 8.92}, "sites": [["Sr", "4f", "1/3", "2/3", 0.0512], ["Zn", "2a", 0, 0, 0], ["Zn", "6h", 0.8471, 0.6942, 0.25]], "relaxed_in": "r²SCAN", "starting_structure": "a calculated one from the Open Quantum Materials Database"}, "ground_state": {"method": "r²SCAN", "program": "dft", "energy_above_hull_meV_per_atom": 48, "magnetic_order": "none"}, "notes_on_the_results": {"notes": ["The free electrons' plasma energy is 4.04 eV (4.2 across c and 3.6 along c). The plasmon is given for light polarised across c, where the crystal conducts best. With the transitions between bands, the lowest plasmon lies at 10.88 eV, where that polarisation's ε₁ rises through zero and ε₂, with the free electrons' part, is 0.56.", "For light polarised across c, the ε₂ of the transitions between bands is already over 1 at 0.3 eV, the lowest energy that is looked at, so no onset is given. A clear window, in which it stays under 1 just above the plasmon, is looked for only where the plasmon lies under 5 eV.", "At 633 nm, by axis, ε is −12 + 14i across c and 13 + 36i along c. Depending on the polarisation, it reflects 68% across c and 59% along c, a contrast of 9 points.", "The absorption of a small sphere of it in water has no strong, clear peak between 0.5 and 5 eV, but rises to 110 μm² per μm³ by 5 eV. The sphere's plasmon needs ε₁ near −3.5 and a small ε₂.", "From 1.62 eV to 2.03 eV, ε₁ is negative for one polarisation and positive for another. But to count as hyperbolic it has to be larger in size than ε₂ in both, and no such range is 0.05 eV wide. Within that stretch it comes nearest at 1.84 eV, where ε is −13 + 16i across c and 13 + 20i along c.", "The remaining notes are on the crystal's structure and ground state.", "The crystal lies 48 meV per atom above another structure of this formula, a measured one (COD 2310343) in space group Imma."]}, "run_times": {"this_property": ["r²SCAN single point with independent-particle optics (12 atoms, 320 k-points, 96 empty bands): 24 min on 4 vCPUs (AMD EPYC)."]}}